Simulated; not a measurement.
{"formula": "Ca3As2P", "space_group": "P-62m", "property": "band gap", "method": {"name": "HSE06, without phonons or spin–orbit coupling, but for the values that name the coupling", "program": "dft"}, "notes": ["In our tests on 16 gaps under 4 eV, HSE06 with the coupling was 0.2 eV narrower than measured on average, and it can be 1 eV narrower in an ionic crystal."], "structure": {"cell": {"a": 7.751, "c": 5.824}, "sites": [["Ca", "3f", 0.3063, 0, 0], ["Ca", "3g", 0.6519, 0, 0.5], ["As", "4h", "1/3", "2/3", 0.2181], ["P", "2e", 0, 0, 0.3051]], "relaxed_in": "r²SCAN+rVV10", "starting_structure": "a calculated one, made by putting other elements into a structure from the Materials Project or the Crystallography Open Database and relaxing it with the learned potential PET-OMat"}, "values": {"band_gap_eV": 0.47, "gap_type": "indirect", "valence_top_at": "Γ", "conduction_bottom_at": "A", "least_direct_gap_eV": 1.67, "least_direct_gap_at": "Γ", "band_gap_with_spin_orbit_eV": 0.4}, "ground_state": {"method": "r²SCAN+rVV10", "program": "dft", "energy_above_hull_meV_per_atom": 0, "band_gap_eV": 0.13, "magnetic_order": "none"}, "notes_on_the_results": {"notes": ["The gap with spin–orbit coupling is HSE06's, less the 0.07 eV that the coupling takes from the gap in r²SCAN on this structure."], "on_the_method": {"known_error": "In our tests on 27 semiconductors to which it gave under 1 eV, HSE06 missed the measured gap by 0.2 eV on average."}}, "run_times": {"this_property": ["HSE06 single point with band energies (12 atoms, 80 k-points, bands at 5 k-points): 55 s on 16 vCPUs (AMD EPYC).", "r²SCAN single point, 2 runs (12 atoms): 12 s (36 k-points) and 19 s (175 k-points) on 4 vCPUs (AMD EPYC).", "r²SCAN single point with band energies (12 atoms, 96 k-points, bands at 65 k-points): 15 s on 16 vCPUs (AMD EPYC).", "r²SCAN single point with band energies (12 atoms, 96 k-points, bands at 22 k-points): 24 s on 4 vCPUs (AMD EPYC).", "r²SCAN+SOC single point with band energies (12 atoms, 80 k-points, with a search for the band edges over many further k-points): 63 s on 16 vCPUs (AMD EPYC).", "Together these used 39 vCPU-minutes.", "Of these, the runs added for a study of the band edges with spin–orbit coupling (methods run: r²SCAN, r²SCAN+SOC) used 24 vCPU-minutes.", "A calculation may also rest on runs that weren't added for it."]}}